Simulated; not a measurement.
{"what": "The passage of one Y atom through monolayer h-BN with a six-atom hole (one ring) whose 6 rim atoms each carry one H.", "series": ["Metals through monolayer h-BN with a six-atom hole (one ring) whose 6 rim atoms each carry one H (the metal changes)", "Y through openings in monolayer h-BN (the opening changes)", "Y through sheets with a six-atom hole (one ring) whose 6 rim atoms each carry one H (the sheet changes)"], "method": "Plane-wave PAW DFT in our DFT code, with a smooth cutoff about 510 eV, Gaussian smearing of 0.01 eV, a dipole correction and a search for lower electronic states at each minimum and top. Structures, and every value that names no other method, are from r²SCAN+rVV10 on Γ alone, at its own lattice constant. The values of HSE06+rVV10, rev-vdW-DF2, RPBE are single points at those structures, and not their own minima or saddles. HSE06's rVV10 has our DFT code's own fitted damping. RPBE has no dispersion. The periodic cell is neutral, with one guest, and the sheet free-standing, with no substrate, metal film or field. Energies are static, with no zero-point or thermal terms, and with collinear spin and no spin–orbit coupling.", "search": "The learned potential PET-MAD-S 1.6 proposed the structures: it dropped the atom on up to ten spots of each face (or of one, where they're alike) and put it at 16 random places in the sheet, all within 3.5 Å of the defect's middle, and relaxed 8 ways through, of which 3 had their minima relaxed in DFT. The minima and tops given here were then relaxed in r²SCAN+rVV10, with every atom free and the cell fixed, the tops by a climbing elastic band. The atom was also dropped into the widest channel in r²SCAN+rVV10 itself. The path is the lowest over all those hops, which may be joined through copies by symmetry. Hops that looked far lower than the highest weren't climbed. No path was tried on which the atom stays behind in place of one of the sheet's, so a lower route may exist.", "lab_check": "The barriers are unchecked, as we found no measured one for a metal's passage through a known opening. Against related measurements, mostly on supported sheets or bulk crystals, r²SCAN+rVV10 missed two of our marks. Taking a top under the free atom's energy plus 0.3 eV as passable, it gave 4 of 5 reported outcomes (3 of them inferred with DFT's help), but not the only one that was blocked, Au at bilayer silica. For K on graphene it gave a binding 46% (0.46 eV) stronger, and a height just over 7% lower, than those on graphite, against marks of 25% and 7%. It met our marks on 6 bond lengths in graphene's holes (1.2% off on average; 4 are EXAFS fits of N-doped carbon powders) and on adatoms' sites and magnetism (5 of 6 right, but not Co's site).", "known_errors": "The search can miss a lower path or minimum. A second one, with other random starts and twice the effort, moved 5 of 58 random cases' barriers by over 0.1 eV: one down by 0.4 eV (53%), and four up by 8 to 14%. Another learned potential led DFT to a barrier over 0.1 eV lower in 2 of 27 (by 4 to 5%), and to such a deeper minimum in 1 of 28 (by 7% of its binding). Cells about twice as large moved 10 barriers by 0.05 eV on average (1.5% of their mean, but 45% of the smallest), and their binding energies by up to 7%, though the cases that depend most on the k-mesh weren't among them. In 4 cases VASP, on the same structures, differed by up to 0.02 eV in the barrier (at most 8%) and up to 0.13 eV in the binding energy (29% of that one).", "definitions": "A minimum counts if the guest has pulled none of the sheet's atoms from its place and lies within 4.3 Å of the defect's axis, or else only where no other was found. A landing is the lowest such one that an atom dropped from that side relaxed into, which can lie within the sheet, or at which the proposed paths stopped at over 0.5 Å from the middle on that side, if the way from there has the same top. A barrier is the path's top over that landing, so it leaves out the energy to get away again afterwards. The binding energy is the free atom's and the empty sheet's, less that of the deepest minimum that counts, which needn't lie on the path. A height is over the sheet's middle plane, as that lies about the atom. The solid metal is hcp Y.", "empty_sheet": {"cell": "B33N33H6", "unstrained_lattice_constant_A": 2.499, "faces_are_alike": true, "widest_straight_channel_radius_to_the_nuclei_A": 1.73, "buckling_A": 0.03, "cell_moment_muB": {"r²SCAN+rVV10": 0.0, "HSE06+rVV10": 0.0, "rev-vdW-DF2": 0.0, "RPBE": 0.0}, "highest_filled_and_lowest_empty_level_from_the_upper_vacuum_eV": {"r²SCAN+rVV10": [-6.09, -1.19], "HSE06+rVV10": [-6.64, -1.07]}, "about": "This is the lowest form that was found from starts near the plain cut. One whose atoms have hopped to other sites could be lower.", "largest_move_as_the_opening_relaxed_A": 0.18}, "free_atom_moment_muB": {"r²SCAN+rVV10": 1.0, "HSE06+rVV10": 1.0, "rev-vdW-DF2": 1.0, "RPBE": 1.0}, "outcome": "In r²SCAN+rVV10 the cell's moment is 1 μB at the upper landing and 3 at the top, so the barrier assumes that the spin changes freely on the way.", "energies": {"barrier_from_above_eV": {"r²SCAN+rVV10": 0.59, "HSE06+rVV10": 0.76, "rev-vdW-DF2": 0.76, "RPBE": 0.61}, "binding_energy_eV": {"r²SCAN+rVV10": 1.03, "HSE06+rVV10": 0.88, "rev-vdW-DF2": 1.01, "RPBE": 0.36}, "top_over_the_free_atom_eV": {"r²SCAN+rVV10": -0.44, "HSE06+rVV10": -0.12, "rev-vdW-DF2": -0.25, "RPBE": 0.25}, "deepest_minimum_over_the_solid_metal_eV": {"r²SCAN+rVV10": 3.3}, "top_over_the_solid_metal_eV": {"r²SCAN+rVV10": 3.9}, "deepest_minimum_over_an_adatom_on_the_perfect_sheet_eV": {"r²SCAN+rVV10": -0.42, "HSE06+rVV10": -0.36, "rev-vdW-DF2": -0.44, "RPBE": -0.41}, "top_over_an_adatom_on_the_perfect_sheet_eV": {"r²SCAN+rVV10": 0.18, "HSE06+rVV10": 0.4, "rev-vdW-DF2": 0.32, "RPBE": 0.2}}, "agreement": {"barrier_from_above": "The 4 functionals span 0.17 eV (29% of r²SCAN+rVV10's value), and agree on the sign.", "binding_energy": "The 4 functionals span 0.67 eV (65% of r²SCAN+rVV10's value), and agree on the sign.", "top_over_the_free_atom": "The 4 functionals span 0.69 eV (157% of r²SCAN+rVV10's value), and differ in sign."}, "rates": {"about": "log₁₀ of the passages a second of an atom at the upper landing, by Arrhenius's law with an assumed, and not calculated, attempt frequency of 10¹³ per second. It leaves out getting away on the far side, and the atom's leaving by easier ways.", "at_100_C": {"r²SCAN+rVV10": 5.0, "HSE06+rVV10": 2.7, "rev-vdW-DF2": 2.7, "RPBE": 4.8, "spread_in_decades": 2.3}, "at_400_C": {"r²SCAN+rVV10": 8.6, "HSE06+rVV10": 7.3, "rev-vdW-DF2": 7.3, "RPBE": 8.4, "spread_in_decades": 1.3}}, "landing_from_above": {"height_A": 1.26, "nearest_neighbours_A": {"H": [2.19, 2.29], "N": [2.41], "B": [2.61, 2.93]}, "guest_hirshfeld_moment_muB": 0.87, "guest_bader_charge_e": 0.98, "largest_move_of_a_sheet_atom_A": 0.96, "cell_moment_muB": {"r²SCAN+rVV10": 1.0, "HSE06+rVV10": 1.0, "rev-vdW-DF2": 1.0, "RPBE": 1.0}, "highest_filled_and_lowest_empty_level_from_the_upper_vacuum_eV": {"r²SCAN+rVV10": [-3.36, -2.11], "HSE06+rVV10": [-3.53, -1.97]}}, "top_of_the_path": {"height_A": 0.18, "nearest_neighbours_A": {"H": [2.12, 2.19, 2.23, 2.35], "N": [2.57], "B": [2.63]}, "guest_hirshfeld_moment_muB": 1.5, "guest_bader_charge_e": 1.11, "largest_move_of_a_sheet_atom_A": 1.41, "cell_moment_muB": {"r²SCAN+rVV10": 3.0, "HSE06+rVV10": 3.0, "rev-vdW-DF2": 3.0, "RPBE": 3.0}, "highest_filled_and_lowest_empty_level_from_the_upper_vacuum_eV": {"r²SCAN+rVV10": [-2.98, -2.61], "HSE06+rVV10": [-3.13, -2.4]}, "energy_of_bending_the_sheet_alone_eV": 1.95}, "path": {"about": "From above to below, in r²SCAN+rVV10. Energies count from the landing from above, and the images' include the smearing's entropy.", "steps": [{"minimum_eV": 0.0, "height_A": 1.26, "nearest_neighbours_A": {"H": [2.19, 2.29], "N": [2.41], "B": [2.61, 2.93]}}, {"hop": "climbed", "top_eV": 0.59, "images_height_A": [1.26, 1.17, 1.12, 0.8, 0.18, -0.44, -1.37, -1.25, -1.26], "images_eV": [0.0, 0.05, 0.16, 0.32, 0.59, 0.54, 0.03, 0.02, 0.0], "images_cell_moment_muB": [1.0, 1.0, 1.0, 3.0, 3.0, 1.0, 1.0, 1.0, 1.0]}, {"minimum_eV": 0.0, "height_A": -1.26, "nearest_neighbours_A": {"H": [2.19, 2.29], "N": [2.41], "B": [2.61, 2.93]}}], "crosses_this_far_from_the_axis_A": 0.4, "higher_paths_tops_eV": [0.67]}, "structures": {"about": "Cartesian positions in Å, from r²SCAN+rVV10, of the guest and of 24 of the sheet's atoms about its way.", "cell": [[14.996, 0.0, 0.0], [-7.498, 12.987, 0.0], [0.0, 0.0, 14.0]], "empty": ["B -1.25 3.62 0.00", "N 0.00 2.95 0.00", "B 2.51 -2.89 0.01", "N 2.56 -1.48 0.01", "B 2.53 1.46 0.01", "N 3.75 0.73 0.01", "B 1.25 3.62 0.00", "N 2.51 2.89 0.01", "B 3.76 -0.72 0.01", "N -3.75 0.73 -0.01", "B -2.51 -2.89 -0.01", "N -1.25 -3.62 -0.01", "B -3.76 -0.72 -0.01", "N -2.56 -1.48 -0.02", "B -2.53 1.46 -0.01", "N -2.51 2.89 0.00", "B 0.00 -2.92 0.00", "N 1.25 -3.62 0.00", "H 0.00 -1.73 -0.01", "H -1.69 -0.97 -0.02", "H -1.50 0.86 -0.01", "H 0.00 1.95 0.01", "H 1.50 0.86 0.01", "H 1.69 -0.97 0.02"], "landing_from_above": ["Y -0.92 -0.38 1.16", "B -1.25 3.62 0.00", "N 0.01 2.95 -0.08", "B 2.51 -2.89 -0.03", "N 2.56 -1.47 -0.10", "B 2.54 1.47 0.10", "N 3.76 0.73 0.06", "B 1.25 3.62 0.03", "N 2.51 2.89 0.06", "B 3.76 -0.72 0.02", "N -3.75 0.71 -0.08", "B -2.52 -2.92 -0.14", "N -1.26 -3.61 -0.10", "B -3.80 -0.71 -0.14", "N -2.54 -1.46 -0.26", "B -2.46 1.41 0.04", "N -2.49 2.88 0.00", "B -0.01 -2.88 -0.07", "N 1.24 -3.59 -0.03", "H -0.02 -1.71 -0.47", "H -1.89 -1.07 -0.95", "H -1.49 0.84 -0.57", "H 0.01 1.97 -0.30", "H 1.50 0.87 0.18", "H 1.71 -0.96 -0.25"], "top_of_the_path": ["Y -0.37 -0.07 0.18", "B -1.27 3.63 0.41", "N 0.00 2.95 0.61", "B 2.52 -2.90 -0.36", "N 2.58 -1.47 -0.40", "B 2.54 1.44 0.28", "N 3.75 0.71 0.04", "B 1.26 3.61 0.37", "N 2.50 2.88 0.29", "B 3.77 -0.73 -0.13", "N -3.76 0.71 0.15", "B -2.50 -2.89 -0.30", "N -1.25 -3.62 -0.42", "B -3.76 -0.70 -0.03", "N -2.51 -1.42 -0.31", "B -2.51 1.44 0.43", "N -2.51 2.90 0.37", "B 0.01 -2.93 -0.56", "N 1.26 -3.62 -0.44", "H 0.03 -1.81 -1.09", "H -2.06 -1.01 -1.16", "H -1.80 0.96 1.36", "H 0.02 2.16 1.26", "H 1.59 0.82 0.74", "H 1.83 -0.94 -0.85"]}, "run_times": ["relaxation with r²SCAN+rVV10 in our DFT code (2 atoms): 4 s on 8 vCPUs (AMD EPYC).", "starting structures, relaxed by the learned potential PET-MAD-S 1.6 (72 atoms): 82 s on 4 vCPUs (AMD EPYC).", "r²SCAN+rVV10 relaxations in our DFT code, with searches for lower electronic states, 12 runs (72 to 73 atoms): 33 to 534 s each on 16 vCPUs (AMD EPYC, Intel Xeon).", "a search for resting places and paths, by the learned potential PET-MAD-S 1.6 (73 atoms): 1,704 s on 8 vCPUs (AMD EPYC).", "r²SCAN+rVV10 climbing elastic band in our DFT code, with a search for lower electronic states at its top, 4 runs (73 atoms): 1,741 to 3,807 s each on 16 vCPUs (Intel Xeon).", "single points in our DFT code, with searches for lower electronic states, by r²SCAN+rVV10, rev-vdW-DF2, RPBE, 4 runs (1 to 73 atoms): 76 to 191 s each on 16 vCPUs (AMD EPYC, Intel Xeon).", "HSE06+rVV10 single point in our DFT code, started from r²SCAN+rVV10's, with searches for lower electronic states, 2 runs (73 atoms): 640 to 1,041 s each on 16 vCPUs (Intel Xeon).", "single points in our DFT code, with searches for lower electronic states, by r²SCAN+rVV10 (72 atoms): 31 s on 16 vCPUs (Intel Xeon).", "HSE06+rVV10 single point in our DFT code, started from r²SCAN+rVV10's, with searches for lower electronic states, 2 runs (1 to 72 atoms): 21 to 22 s each on one H200.", "r²SCAN+rVV10 relaxation of the solid metal in our DFT code (2 atoms): 53 s on 8 vCPUs (AMD EPYC)."]}